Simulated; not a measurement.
{"formula": "K3ZnF5", "space_group": "I4/mcm", "property": "spin–orbit splittings at the band edges", "method": {"name": "r²SCAN with spin–orbit coupling", "program": "dft", "known_error": "In our tests on 11 semiconductors with no atom heavier than tellurium, r²SCAN's split-off energies were typically 5% under the measured ones (in Carrier and Wei, arXiv:cond-mat/0403409), while its gaps are usually too narrow, and its spin splittings have had only one test against measurement (Sakano et al., arXiv:1205.3005)."}, "notes": ["The bands, and so the gap, were made self-consistent with spin–orbit coupling, with no atom moved.", "The crystal has an inversion, which with time reversal keeps every level twofold, so no band's spins are split.", "The remaining notes are on the crystal's structure and ground state.", "The gap of a halide in r²SCAN is typically 25 to 35% too narrow, by our tests."], "values": {"r²SCAN_gap_without_the_coupling_eV": 5.1, "r²SCAN_gap_with_the_coupling_eV": 5.08, "valence_top_at": "Γ", "conduction_bottom_at": "Γ", "valence_spin_splitting_meV": 0, "valence_spin_splitting_coefficient_α_eV_Å": 0, "conduction_spin_splitting_meV": 0, "conduction_spin_splitting_coefficient_α_eV_Å": 0}, "structure": {"cell": {"a": 7.058, "c": 11.988}, "sites": [["K", "4a", 0, 0, 0.25], ["K", "8h", 0.1706, 0.6706, 0], ["Zn", "4b", 0, 0.5, 0.25], ["F", "4c", 0, 0, 0], ["F", "16l", 0.1471, 0.6471, 0.3485]], "relaxed_in": "r²SCAN", "starting_structure": "a calculated one from the Alexandria database"}, "ground_state": {"method": "r²SCAN", "program": "dft", "energy_above_hull_meV_per_atom": 63, "magnetic_order": "none"}, "notes_on_the_results": {"notes": ["Without the coupling, neither edge is a threefold level that lies clear of the other bands, so no split-off energy is given."]}, "run_times": {"this_property": ["r²SCAN+SOC single point with band energies (18 atoms, 32 k-points, with a search for the band edges over many further k-points): 16 s on 16 vCPUs (Intel Xeon)."]}}